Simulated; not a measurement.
{"formula": "TbPtSn", "space_group": "Pnma", "property": "electron–phonon coupling and superconductivity", "method": {"name": "Harmonic phonons and their coupling to the electrons by linear response in r²SCAN, without spin–orbit coupling, and then the isotropic Eliashberg equations, with an assumed μ* of 0.13, the conventional value (arXiv:cond-mat/9604124), which we take at the phonons' root mean square energy", "program": "our DFT code", "known_error": "In our tests on 39 superconductors it gave 0.3 to 5.5 times the measured transition temperature, and typically 1.3 times, on 20 its λ was typically 1.5 times the value inferred from experiment, and a few metals that hardly superconduct, or don't, got transitions of up to 12 K, but no crystal in those tests has 4f moments."}, "notes": ["The mesh of phonons stands for a supercell 12 Å wide. The electrons' smearing of 0.4 eV, with which the phonons were calculated, can hide a weak charge-density wave. For the sums over the Fermi surface, the phonons and their coupling were interpolated onto a much denser mesh.", "With an eighth of the points on the mesh for the Fermi surface, λ comes out within 1%, and the transition within 0.1 K. The full mesh's density of states is within 3% of the converged one. The phonons' own mesh wasn't refined. At q = (0, 0, 0.5), q = (0, 0.5, 0.5), q = (0.5, 0, 0.5) and q = (0.5, 0.5, 0.5) in the reciprocal axes of the cell that is given, where a distortion would double the primitive cell, the phonons are merely interpolated, so an instability there could be missed.", "The 4f moments of Tb, which would break the pairs and could remove any transition, are left out. Spin–orbit coupling is left out, which may matter with Pt.", "Our own script gets the gap at 0 K, which is Δ and not 2Δ, from the isotropic transition by Mitrović's fit, the coherence length from that gap, and the penetration depth from λ and the plasma energy, as means over directions for a crystal without defects.", "The remaining notes are on the crystal's structure and ground state.", "A real form can lie above another if it is made at high pressure or temperature. DFT can also misrank two forms, as r²SCAN puts rutile above anatase, and hcp Co above bcc.", "Tb is calculated as trivalent, with its 4f electrons held in the core, so their moment and levels are left out. Its PAW file is pslibrary's, regenerated with an added f projector that was set by agreement with VASP.", "The ground state's values with spin–orbit coupling are our DFT code's without it, plus the changes that VASP finds in r²SCAN, since our DFT code can't add it with our PAW files that hold 4f electrons in the core."], "caution": "Some of these results are doubtful; see the notes after them.", "structure": {"cell": {"a": 7.228, "b": 4.545, "c": 7.994}, "sites": [["Tb", "4c", 0.0111, 0.25, 0.1957], ["Pt", "4c", 0.2837, 0.25, 0.9097], ["Sn", "4c", 0.1773, 0.25, 0.5846]], "relaxed_in": "r²SCAN", "starting_structure": "a calculated one from the Materials Project"}, "values": {"electron_phonon_coupling_lambda": 0.47, "lambda_by_the_element_that_moves": {"Tb": 0.18, "Pt": 0.18, "Sn": 0.11}, "three_lowest_branches_share_of_lambda_percent": 17, "most_strongly_coupled_share_of_the_zone_that_gives_half_of_lambda_percent": 47, "superconducting_temperature_without_4f_moments_K": 0.5, "superconducting_temperature_at_other_mu_star_without_4f_moments_K": {"0.10": 0.93, "0.16": 0.23}, "superconducting_temperature_anisotropic_without_4f_moments_K": 0.54, "superconducting_temperature_by_mcmillans_formula_without_4f_moments_K": 0.57, "superconducting_temperature_by_allen_and_dynes_formula_without_4f_moments_K": 0.58, "superconducting_gap_without_4f_moments_meV": 0.077, "london_penetration_depth_without_4f_moments_nm": 63, "coherence_length_without_4f_moments_nm": 960, "sommerfeld_coefficient_with_phonon_enhancement_mJ_per_K2_per_mol_of_formula_units": 4.7, "states_of_both_spins_at_fermi_level_per_eV_per_atom": 0.45, "plasma_energy_eV": 3.8, "root_mean_square_fermi_speed_1e6_m_per_s": 0.52, "coupling_weighted_logarithmic_mean_phonon_energy_meV": 9.4, "coupling_weighted_root_mean_square_phonon_energy_meV": 11, "lambda_times_mean_square_phonon_energy_meV2": 58, "phonon_energy_below_which_half_of_lambda_lies_meV": 9.3, "highest_phonon_energy_meV": 24}, "ground_state": {"method": "r²SCAN", "program": "our DFT code", "energy_above_hull_meV_per_atom": 21, "magnetic_order_without_4f_moments": "none"}, "notes_on_the_results": {"notes": ["The anisotropic transition temperature is from equations that let the gap vary over the Fermi surface, and follow the density of states away from the Fermi level. At a quarter of that temperature, the middle 90% of the states at the Fermi level have gaps of 0.067 to 0.099 meV, a spread of 40% of their mean. With a transition under 1 K, that spread is unsure, and isn't among the values.", "The remaining notes are on the crystal's structure and ground state.", "The crystal lies 21 meV per atom above another structure of this formula, one from the Materials Project in space group P-62m."]}, "run_times": {"this_property": ["Our DFT code, r²SCAN single point, 2 runs (12 atoms): 10 s (54 k-points) and 50 s (320 k-points) on 4 vCPUs (Intel Xeon).", "Our DFT code, r²SCAN relaxation (12 atoms, 144 k-points, 2 steps): 8 s on 16 vCPUs (Intel Xeon).", "Our DFT code, r²SCAN DFPT electron–phonon coupling with its ground state, Boltzmann resistivity and Eliashberg equations (12 atoms, 216 k-points, 8-point q-mesh, 4,096-point fine k- and q-mesh): 80 min on 60 vCPUs (Intel Xeon).", "Together these used 80 vCPU-hours."]}}